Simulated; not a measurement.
{"layers_of": "CH", "formula": "CH", "series": "Only the coverage changes.", "face": "tetragonal WSi₂(112)", "about": "Part of a network of reactions for the thermal atomic layer deposition of WSi2 on itself. The slab was cut from the crystal at rev-vdW-DF2's lattice (a = 3.226, c = 7.858 Å), and is 8.4 Å thick, with its lowest 57% of atoms held and Si outermost. In rev-vdW-DF2 it had the lowest surface energy of 19 endings of 9 low-index faces that aren't polar, each in its smallest cell, at chemical potentials midway between those of the film's equilibria with its two neighbouring solids. In rev-vdW-DF2's tests of this slab with Cl, CO and an adatom, a finer k-mesh than the energies' moved an energy of adsorption by up to 0.005 eV (0.3%), a wider cell (where the site was the same) by 0.04 eV (2.4%), and more held layers by 0.09 eV (5.5%), where the percentages are of those energies' mean size. Its outer atoms shift off their symmetric places, in patterns that lie within 0.02 eV a cell of one another. The film is taken to be this form of the crystal, though it may grow in another, or be amorphous.", "method": "Plane-wave PAW DFT in our DFT code. rev-vdW-DF2 made the structures and vibrations, from starts that learned potentials proposed, and r²SCAN+rVV10, optB88-vdW and RPBE are single points on those structures. optB88-vdW is close kin to rev-vdW-DF2, so their agreement shows little. RPBE has no dispersion, so it binds large fragments too weakly, to the slab and to each other. A star marks what is adsorbed. Energies are electronic, with no zero-point energy unless they say so. PET-MAD ran with D3 dispersion. The slab is W24Si60, with its lowest 48 atoms held, in a cell of 1.24 nm² by 25 Å, with a dipole correction. Its k-mesh is 2×2 shifted for structures and 3×3 for energies, which are extrapolated from a Gaussian smearing of 0.2 eV. Each energy had a search for lower electronic states. rev-vdW-DF2's also tested for a magnet, and the other methods have spin only where it found one. Each layer is the lowest that was found with every copy whole and touching the slab, and with no atom of the slab over about 1.8 Å from its site. It has to repeat with the cell, so an order that doesn't fit is missed. Copies may not come within bonding distance, of about 1.25 single bonds, except by metal, Si or B atoms, or as bare P. Nothing here tests a layer against breaking up, or against a compound of the film.", "known_errors": ["Against 9 binding energies of H, O and small molecules on Ru, Rh and Ir, derived from measurements, the mean absolute error was 0.33 eV (29% of the mean size) in rev-vdW-DF2, 0.49 (43%) in r²SCAN+rVV10, 0.33 (29%) in optB88-vdW and 0.29 (25%) in RPBE. In rev-vdW-DF2, all of them were too strong. RPBE's error is mostly that of NH₃ and two alkanes, which it binds too weakly or not at all. In rev-vdW-DF2, 7 differences between them of over 0.2 eV (0.61 on average) were 25% off, and 100% had the right sign. So rev-vdW-DF2 missed our pass mark (0.2 eV and 25%, with differences under 50% off and 85% right in sign). Trends between faces are barely tested. No measured case had a halogen, a precursor or a large ligand, or was on Mo or a compound.", "Against the 7 densest layers seen in vacuum on Ru and Rh, the mean absolute error was 0.10 of a layer (17% of the mean size) in rev-vdW-DF2, 0.14 (23%) in r²SCAN+rVV10, 0.10 (17%) in optB88-vdW and 0.08 (14%) in RPBE. Ours end where one more molecule binds by under 30 kT, partly at assumed temperatures, and Cl's and Br's were 56% and 31% too dense in rev-vdW-DF2, though slow sticking may limit the measured ones. Against 2 measured falls of binding with coverage on Ru, the mean absolute error was 0.18 eV (41% of the mean size) in rev-vdW-DF2, 0.15 (34%) in r²SCAN+rVV10, 0.18 (40%) in optB88-vdW and 0.07 (16%) in RPBE. So rev-vdW-DF2 met our pass mark (20% in the layers, and 0.2 eV and 50% in the falls). No measured case was of a large ligand, or on Mo or a compound.", "For 42 random fragments and faces, a search twice as long from another seed differed by 0.010 eV a copy on average over 216 counts (4% of their mean change with coverage), and 0.24 at worst, where no atom of the slab had moved by over 0.8 Å. Where one had, it was 0.037 eV a copy on average over 69 counts (11% of their mean change with coverage), and 0.23 at worst.", "In 54 random cases with no spin in the narrower cells, VASP's r²SCAN+rVV10 gave the changes in a copy's mean energy with coverage within 0.011 eV of this program's on average (2.4% of their mean size), and 0.05 eV at worst."], "search": "At each count the learned potential PET-MAD began 80 to 96 relaxations, of ordered and random arrangements and of changes to the lowest. Another learned potential also ranked the lowest, with short anneals. DFT relaxed up to 4 of each count, and a lower one may exist.", "reaction": "CH4(g) → CH* + 1.5 H2(g)", "how_to_read": "A further copy's energy is the mean for those added since the row before. Structures have z from the clean slab's highest atom. Distances between copies leave out H. Only the last listed copy vibrates, with everything else still, and it needn't be a typical one.", "clean_face_in_rev-vdW-DF2": {"sides_Å": [[12.88, 0.0], [-3.26, 9.66]], "repeats_of_its_smallest_cell": 6, "work_function_eV": 4.63, "highest_atoms_Å": "Si 4.67 4.68 -1.62; Si 7.90 1.46 -1.62; Si 11.11 4.68 -1.62; Si 1.46 1.46 -1.62; Si 1.44 7.89 -1.62; Si 7.88 7.90 -1.62; W 7.12 3.92 -1.21; W 10.36 0.70 -1.21; W 0.68 3.92 -1.21; W 3.92 0.70 -1.21; W 3.89 7.14 -1.21; W 10.33 7.14 -1.21; Si 6.29 6.27 -0.50; Si 9.53 3.05 -0.50; Si -0.15 6.27 -0.50; Si 3.09 3.05 -0.50; Si 3.06 9.49 -0.50; Si 9.50 9.49 -0.50; Si 5.70 2.22 0.00; Si 5.67 8.66 0.00; Si 12.14 2.22 0.00; Si -0.76 8.66 0.00; Si 2.47 5.44 0.00; Si 8.91 5.44 0.00"}, "layers": [{"copies": 1, "per_nm²": 0.8, "each_further_copy_eV": {"rev-vdW-DF2": 0.76, "r²SCAN+rVV10": 0.81, "optB88-vdW": 0.75, "RPBE": 1.14, "range": "0.39 eV, 45% of their mean size (0.06 eV without RPBE)", "signs": "agree"}, "in_rev-vdW-DF2": {"copies_by_their_bonds": {"C to 2 Si and 1 W": 1}, "bonds_to_the_slab_Å": {"C–Si": "1.82 to 1.85", "C–W": "2.29"}, "mean_bader_charge_e": -1.68, "work_function_eV": 4.48, "largest_move_of_a_slab_atom_Å": 0.51, "the_last_copy's_wavenumbers_cm-1": "345 579 663 689 868 3053", "structure_Å": "C 0.77 -1.08 0.57; H 0.42 -1.34 1.57"}}, {"copies": 4, "per_nm²": 3.2, "each_further_copy_eV": {"rev-vdW-DF2": 0.88, "r²SCAN+rVV10": 0.94, "optB88-vdW": 0.86, "RPBE": 1.27, "range": "0.41 eV, 42% of their mean size (0.08 eV without RPBE)", "signs": "agree"}, "mean_of_all_copies_eV": {"rev-vdW-DF2": 0.85, "r²SCAN+rVV10": 0.91, "optB88-vdW": 0.83, "RPBE": 1.23}, "in_rev-vdW-DF2": {"copies_by_their_bonds": {"C to 2 Si and 1 W": 4}, "bonds_to_the_slab_Å": {"C–Si": "1.81 to 1.85", "C–W": "2.27 to 2.31"}, "to_the_nearest_other_copy_Å": "4.59 to 4.97", "mean_bader_charge_e": -1.7, "work_function_eV": 4.17, "largest_move_of_a_slab_atom_Å": 0.45, "the_last_copy's_wavenumbers_cm-1": "348 594 666 702 865 3055", "structure_Å": "C 7.13 5.38 0.59; H 6.77 5.16 1.60; C 10.40 2.05 0.59; H 10.05 1.72 1.57; C 5.30 0.76 0.60; H 4.97 0.40 1.58; C 0.71 5.35 0.59; H 0.35 5.10 1.59"}}, {"copies": 6, "per_nm²": 4.8, "mean_of_all_copies_eV": {"rev-vdW-DF2": 0.95, "r²SCAN+rVV10": 1.02, "optB88-vdW": 0.92, "RPBE": 1.34}, "in_rev-vdW-DF2": {"copies_by_their_bonds": {"C to 2 Si and 1 W": 4, "C to 3 Si": 2}, "bonds_to_the_slab_Å": {"C–Si": "1.82 to 1.95", "C–W": "2.32 to 2.34"}, "to_the_nearest_other_copy_Å": "3.07 to 4.47", "mean_bader_charge_e": -1.79, "work_function_eV": 4.04, "largest_move_of_a_slab_atom_Å": 0.97, "the_last_copy_is_bonded": "C to 2 Si and 1 W", "the_last_copy's_wavenumbers_cm-1": "334 584 675 719 883 3050", "structure_Å": "C 6.92 7.09 0.89; H 6.51 6.65 1.82; C -2.83 10.27 0.87; H -3.02 9.94 1.91; C 4.07 8.55 0.61; H 3.67 8.24 1.58; C 8.43 4.43 0.60; H 8.07 4.03 1.56; C 10.56 2.05 0.60; H 10.18 1.76 1.59; C 0.71 5.33 0.62; H 0.38 5.05 1.62"}}, {"copies": 8, "per_nm²": 6.4, "mean_of_all_copies_eV": {"rev-vdW-DF2": 1.03, "r²SCAN+rVV10": 1.11, "optB88-vdW": 0.99, "RPBE": 1.43}, "in_rev-vdW-DF2": {"copies_by_their_bonds": {"C to 2 Si and 1 W": 6, "C to 3 Si": 2}, "bonds_to_the_slab_Å": {"C–Si": "1.81 to 1.94", "C–W": "2.29 to 2.42"}, "to_the_nearest_other_copy_Å": "3.01 to 3.77", "mean_bader_charge_e": -1.8, "work_function_eV": 3.92, "largest_move_of_a_slab_atom_Å": 0.93, "the_last_copy_is_bonded": "C to 2 Si and 1 W", "the_last_copy's_wavenumbers_cm-1": "390 614 686 742 836 3041", "structure_Å": "C 6.93 7.05 0.90; H 6.49 6.61 1.82; C -1.29 7.68 0.70; H -1.62 7.29 1.67; C -2.75 10.31 0.88; H -3.11 9.92 1.85; C 4.14 8.52 0.61; H 3.72 8.22 1.58; C 8.45 4.37 0.61; H 8.10 3.96 1.57; C 3.94 2.20 0.62; H 3.59 2.03 1.65; C 10.62 2.06 0.61; H 10.24 1.78 1.60; C 0.61 5.25 0.58; H 0.34 4.98 1.60"}}, {"copies": 10, "per_nm²": 8.0, "mean_of_all_copies_eV": {"rev-vdW-DF2": 1.11, "r²SCAN+rVV10": 1.19, "optB88-vdW": 1.08, "RPBE": 1.52}, "in_rev-vdW-DF2": {"copies_by_their_bonds": {"C to 2 Si and 1 W": 7, "C to 3 Si": 2, "C to 3 Si and 1 W": 1}, "bonds_to_the_slab_Å": {"C–Si": "1.78 to 2.05", "C–W": "2.28 to 2.52"}, "to_the_nearest_other_copy_Å": "2.89 to 3.41", "mean_bader_charge_e": -1.8, "work_function_eV": 4.0, "largest_move_of_a_slab_atom_Å": 1.23, "the_last_copy_is_bonded": "C to 2 Si and 1 W", "the_last_copy's_wavenumbers_cm-1": "351 633 696 716 830 3066", "structure_Å": "C 3.94 5.68 0.97; H 3.84 6.30 1.87; C 0.62 5.26 0.61; H 0.30 5.00 1.62; C -1.33 7.60 0.66; H -1.65 7.20 1.63; C 4.03 8.54 0.58; H 3.61 8.21 1.54; C 8.48 4.39 0.63; H 8.12 3.99 1.59; C 10.62 2.06 0.58; H 10.25 1.78 1.58; C 6.78 6.93 0.95; H 6.91 7.03 2.05; C 7.21 1.80 0.04; H 7.86 1.73 0.92; C -2.74 10.27 0.88; H -3.06 9.93 1.88; C 3.87 2.11 0.66; H 3.53 1.94 1.68"}}, {"copies": 11, "per_nm²": 8.8, "mean_of_all_copies_eV": {"rev-vdW-DF2": 1.15, "r²SCAN+rVV10": 1.23, "optB88-vdW": 1.12, "RPBE": 1.56}, "in_rev-vdW-DF2": {"copies_by_their_bonds": {"C to 2 Si and 1 W": 8, "C to 3 Si": 2, "C to 3 Si and 1 W": 1}, "bonds_to_the_slab_Å": {"C–Si": "1.78 to 2.00", "C–W": "2.28 to 2.51"}, "to_the_nearest_other_copy_Å": "2.90 to 3.20", "mean_bader_charge_e": -1.78, "work_function_eV": 3.99, "largest_move_of_a_slab_atom_Å": 1.3, "the_last_copy_is_bonded": "C to 2 Si and 1 W", "the_last_copy's_wavenumbers_cm-1": "366 635 700 701 842 3046", "structure_Å": "C 0.48 5.42 0.57; H 0.16 5.07 1.55; C 3.95 8.54 0.57; H 3.51 8.23 1.53; C 0.49 0.67 0.95; H 0.70 0.76 2.03; C 9.52 7.43 1.02; H 10.25 7.43 1.83; C 3.85 5.64 0.92; H 3.80 6.25 1.84; C 7.20 1.80 0.04; H 7.85 1.74 0.92; C 6.64 6.87 0.93; H 6.73 6.97 2.03; C 10.60 2.08 0.59; H 10.23 1.85 1.60; C 8.43 4.38 0.59; H 8.12 3.95 1.55; C 0.20 8.61 0.37; H 0.81 8.65 1.28; C 3.84 2.06 0.62; H 3.51 1.78 1.63"}}, {"copies": 12, "per_nm²": 9.6, "mean_of_all_copies_eV": {"rev-vdW-DF2": 1.26, "r²SCAN+rVV10": 1.31, "optB88-vdW": 1.29, "RPBE": 1.7}, "in_rev-vdW-DF2": {"copies_by_their_bonds": {"C to 2 Si and 1 W": 6, "C to 3 Si and 1 W": 6}, "bonds_to_the_slab_Å": {"C–Si": "1.80 to 2.02", "C–W": "2.34 to 2.39"}, "to_the_nearest_other_copy_Å": "2.99", "mean_bader_charge_e": -1.8, "work_function_eV": 3.33, "largest_move_of_a_slab_atom_Å": 0.36, "the_last_copy_is_bonded": "C to 3 Si and 1 W", "the_last_copy's_wavenumbers_cm-1": "447 464 684 860 892 3052", "structure_Å": "C 7.01 5.34 0.60; H 6.73 5.08 1.62; C 10.25 2.12 0.60; H 9.96 1.86 1.62; C -2.66 8.56 0.60; H -2.94 8.30 1.62; C 0.57 5.34 0.60; H 0.29 5.08 1.62; C 3.81 2.12 0.60; H 3.53 1.86 1.62; C 3.78 8.56 0.60; H 3.50 8.30 1.62; C 7.15 8.29 0.09; H 7.76 8.17 0.99; C 10.38 5.07 0.09; H 10.99 4.95 0.99; C 0.74 1.85 0.09; H 1.35 1.73 0.99; C 0.71 8.29 0.09; H 1.32 8.17 0.99; C 3.94 5.07 0.09; H 4.55 4.95 0.99; C 7.18 1.85 0.09; H 7.78 1.73 0.99"}}, {"copies": 14, "per_nm²": 11.3, "mean_of_all_copies_eV": {"rev-vdW-DF2": 1.51, "r²SCAN+rVV10": 1.6, "optB88-vdW": 1.51, "RPBE": 1.96}, "in_rev-vdW-DF2": {"copies_by_their_bonds": {"C to 2 Si and 1 W": 7, "C to 3 Si and 1 W": 5, "C to 2 Si": 1, "C to 1 Si and 1 W": 1}, "bonds_to_the_slab_Å": {"C–Si": "1.77 to 2.19", "C–W": "2.06 to 2.38"}, "to_the_nearest_other_copy_Å": "2.45 to 3.01", "mean_bader_charge_e": -1.72, "work_function_eV": 3.96, "largest_move_of_a_slab_atom_Å": 1.2, "the_last_copy_is_bonded": "C to 1 Si and 1 W", "the_last_copy's_wavenumbers_cm-1": "310 538 679 739 873 3034", "structure_Å": "C 1.76 0.70 -0.15; H 1.74 1.37 0.72; C 10.00 8.17 0.83; H 9.49 7.70 1.67; C 10.34 2.15 0.64; H 9.99 1.80 1.61; C 3.97 2.22 0.51; H 3.62 1.92 1.50; C 7.00 8.38 0.12; H 7.61 8.20 1.01; C 0.62 5.49 0.59; H 0.26 5.30 1.60; C 10.44 5.03 0.04; H 11.05 4.93 0.93; C 0.60 8.36 0.20; H 1.18 8.02 1.06; C 8.29 0.78 -0.23; H 8.25 1.43 0.65; C 3.98 5.08 0.05; H 4.61 4.98 0.94; C 6.23 1.33 1.78; H 7.14 1.28 2.39; C 3.57 8.10 0.80; H 3.40 7.53 1.72; C 7.03 5.41 0.60; H 6.76 5.16 1.63; C 0.62 3.05 0.75; H 1.04 3.27 1.74"}}], "denser_layers": "With 15 copies PET-MAD's relaxations left no such layer: two copies came within bonding distance (32 starts). DFT didn't try that count. So the last row is where the search ended, and a real layer may saturate before or after it.", "whether_the_methods_agree_on_further_copies": {"margin_eV": 0.05, "on_each_member's_sign": {"agree": 2, "disagree": 0}, "on_each_pair's_order": {"agree": 1, "disagree": 0}}, "doubts": ["Some of these results are doubtful; see the notes after them."], "notes_on_the_results": {"doubts": ["With 6, 8, 10, 11, 14 in the cell, atoms of the slab move by up to 1.3 Å, which the listed structures don't show. So those energies include a lifting of atoms or a rebuilding of the face, which wasn't searched for itself. They can lie several eV a cell above the lowest, so no further copy's energy is listed between such a row and the next."]}, "run_times": ["a search for a fragment's layers with the learned potential PET-MAD (120 atoms): 2,412 s on 16 vCPUs (AMD EPYC).", "anneals by molecular dynamics, and relaxations with a learned potential, and not DFT, 8 runs (86 to 112 atoms): 90 to 140 s each on one shared H100.", "relaxations with a learned potential, and not DFT, 8 runs (86 to 112 atoms): 1 to 2 s each on one shared H100.", "rev-vdW-DF2 relaxation of a slab in our DFT code, 30 runs (84 to 112 atoms): 26 to 140 s each on 16 vCPUs (AMD EPYC).", "rev-vdW-DF2 single point on a slab in our DFT code, with a search for lower electronic states, 10 runs (84 to 112 atoms): 16 to 407 s each on 16 vCPUs (AMD EPYC).", "r²SCAN+rVV10 single point on a slab in our DFT code, with a search for lower electronic states, 9 runs (84 to 112 atoms): 82 to 208 s each on 16 vCPUs (AMD EPYC).", "optB88-vdW single point on a slab in our DFT code, with a search for lower electronic states, 9 runs (84 to 112 atoms): 29 to 76 s each on 16 vCPUs (AMD EPYC).", "RPBE single point on a slab in our DFT code, with a search for lower electronic states, 9 runs (84 to 112 atoms): 19 to 59 s each on 16 vCPUs (AMD EPYC).", "rev-vdW-DF2 force constants of an adsorbate by finite differences in our DFT code, 8 runs (86 to 112 atoms): 177 to 280 s each on 16 vCPUs (AMD EPYC)."]}